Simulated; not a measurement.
{"formula": "Ce6Pd6P17", "space_group": "I-43m", "property": "Bader charges", "method": {"name": "r²SCAN, with Bader's analysis of the density", "program": "our DFT code", "known_error": "In our tests on over 100 crystals, our DFT code's and VASP's mean charges of an element differed by 0.01 e in the median, and by about 0.3 e at most, in perchlorates, where our DFT code's match a calculation with all the electrons."}, "notes": ["Sites are numbered by element in the order of the structure's list, and are given only where an element's atoms differ by 0.05 e or more.", "A Bader charge is not an oxidation state: in a salt it's usually smaller, and in an alloy it also counts how the atoms share the space.", "Our own script averages the atoms' charges, and gives any maximum of the density on a bond between two like atoms of a non-metal or metalloid to those atoms.", "Electrons between the atoms, as in an electride, count as an atom's unless the density has a maximum there.", "The remaining notes are on the crystal's structure and ground state.", "r²SCAN leaves the 4f electron of trivalent Ce at the Fermi level, which can make an insulator a metal. A partly filled 4f shell has several states in r²SCAN, and a calculation can end in one that is up to 0.1 eV per atom above the lowest.", "r²SCAN can give a metal moments that are too large, or that the real one lacks, and can choose the wrong order."], "caution": "The crystal's structure or ground state is in some doubt; see the notes after the results.", "structure": {"cell": {"a": 10.404}, "sites": [["Ce", "12e", 0.2846, 0, 0], ["Pd", "12d", 0.25, 0.5, 0], ["P", "2a", 0, 0, 0], ["P", "8c", 0.2178, 0.2178, 0.2178], ["P", "24g", 0.2104, 0.2104, 0.4293]], "relaxed_in": "r²SCAN", "starting_structure": "a measured one from the Crystallography Open Database"}, "values": {"mean_charges_e": {"Ce": 1.69, "Pd": -0.33, "P": -0.48}, "charges_of_unlike_sites_e": {"P1": -1.66, "P2": -0.38, "P3": -0.41}, "mean_basin_volumes_Å3": {"Ce": 21.1, "Pd": 19.3, "P": 18.9}}, "ground_state": {"method": "r²SCAN", "program": "our DFT code", "energy_above_hull_meV_per_atom": 36, "magnetic_order": "ferromagnetic", "kind_of_order_is_decided_in_this_method": false}, "notes_on_the_results": {"notes": ["The remaining notes are on the crystal's structure and ground state.", "The magnetic order is undecided, since the lowest states are too close to rank with confidence."]}, "run_times": {"this_property": ["Our DFT code, r²SCAN single point with Bader charges (58 atoms, 96 k-points, spin-polarised): 71 min on 16 vCPUs (AMD EPYC)."]}}